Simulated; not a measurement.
{"formula": "Ba2UN3", "space_group": "Cmme", "property": "magnetic ground state among collinear orders", "method": {"name": "r²SCAN", "program": "dft", "known_error": "On compounds of Ce, Yb and the actinides in our tests, it told rightly whether a magnet has a net moment or is an antiferromagnet in 29 of 41, and gave moments to 30 of 43 that have no magnetic order. Its competing phases and elements may have used any of our builds. Put on one zero, their energies agreed within 0.13 meV per atom in nine of ten, but about one magnetic run in fifty ended in another state."}, "notes": ["The moments are spins alone, and a site's is that within a sphere whose radius is about 0.4 of its atom's shortest bond.", "The values with spin–orbit coupling rest on a further run, with no atom moved and the spins started along c. All the others leave it out.", "A partly filled 5f shell has several states in r²SCAN, and a calculation can end in one that is up to 0.1 eV per atom above the lowest, with another gap and another ranking of the magnetic orders. In our tests against measurement, r²SCAN bound U₂N₃ too strongly, by 0.12 to 0.15 eV per atom, though it had UN's formation energy right.", "The moments on uranium are the spins alone, without the orbital moment, which opposes the spin and is usually as large or larger. The real moments on uranium, and their order, may be quite different, or they may vanish.", "r²SCAN puts the filled 5f levels of uranium too high and the empty ones too low, so the real gap may be much wider than r²SCAN's.", "The ground state's two gaps alone don't show whether spin–orbit coupling has inverted the bands.", "With spin–orbit coupling a gap in r²SCAN is usually too narrow, unless the bands are inverted, so it needn't be nearer the real one than the gap without."], "caution": "Some of these results are doubtful; see the notes after them.", "values": {"magnetic_order": "antiferromagnetic", "kind_of_order_is_decided_in_this_method": true, "net_moment_μB_per_formula_unit": 0.0, "site_moments_μB": {"U": [0.31, -0.31]}, "with_spin_orbit": {"sizes_of_spin_moments_μB": {"U": 0.29}}, "without_it_on_the_same_k_points": {"sizes_of_spin_moments_μB": {"U": 0.31}}, "list_of_orders": [{"order": "the ground state's order (spins opposed in none of the bridged U–U pairs at 4.32 Å, none of the U–U pairs at 6.05 Å and all at 7.48 Å)", "energy_meV_per_magnetic_atom": -1.2}, {"order": "parallel spins", "energy_meV_per_magnetic_atom": 0}, {"order": "spins opposed in all of the bridged U–U pairs at 4.32 Å, all of the U–U pairs at 6.05 Å and half at 7.48 Å", "energy_meV_per_magnetic_atom": 0.1}]}, "structure": {"cell": {"a": 6.174, "b": 13.693, "c": 6.047}, "sites": [["Ba", "8m", 0, 0.0981, 0.2392], ["U", "4g", 0, 0.25, 0.7507], ["N", "4e", 0.25, 0.25, 0], ["N", "8m", 0, 0.1061, 0.7305]], "relaxed_in": "r²SCAN", "starting_structure": "a calculated one from the Alexandria database"}, "ground_state": {"method": "r²SCAN", "program": "dft", "energy_above_hull_meV_per_atom": 37}, "notes_on_the_results": {"notes": ["By their coarse meshes of k-points, the list's energies can be several meV off.", "Spins are parallel out to 6.17 Å, and opposed in all of the U–U pairs at 7.48 Å and in all at 7.51 Å. The spins form alternating (010) layers, 6.8 Å apart. The pairs that N bridges at over 140° are U–N–U at 4.32 Å (180°), all parallel.", "This is the lowest state found from 12 collinear starts. The list's distances and energies, per U, are from rougher runs with fewer k-points, on the structure relaxed from parallel spins. With the full k-points, and relaxed only where that promised a gain, this state lies 1.2 meV per U below parallel spins. Relaxing this order promised next to no gain, so its structure is the one to which the parallel start relaxed. The list leaves out further states, from +55 up."]}}